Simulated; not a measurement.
{"formula": "Pb4ZrTi3O12", "space_group": "I4mm", "property": "surface energy and band edges", "of": {"face": "(1 1 0)", "terminations": ["half a plane of O, with Pb at 1.27 Å beneath it as cut", "half a plane of O, with Pb2ZrTiO2 at 1.41 Å beneath it as cut"]}, "method": {"name": "r²SCAN on a slab, with HSE06 for the band edges that are marked so", "program": "dft", "known_error": "In our tests on ten faces, ionisation energies were on average 0.4 eV off in HSE06 and 0.8 in r²SCAN, and up to 1.1 and 1.7 too low (MgO), and seven faces' affinities 0.3 and 0.4 eV off on average, and up to 0.9 and 1.2; the surface energy is untested."}, "notes": ["The cut leaves half of one plane on each side, and a face that ends in a whole plane can have very different values.", "The slab's two sides differ, so its energy and stress are their means, and any pair of numbers is in the order of the terminations.", "The slab is bare and stoichiometric. A learned potential (PET-OMat) chose its cut and starting positions, from which r²SCAN relaxed it, with its middle held. A reconstruction may have been missed.", "The remaining notes are on the crystal's structure and ground state.", "The gap in r²SCAN is typically 20 to 30% too narrow, by our tests."], "caution": "Some of these results are doubtful; see the notes after them.", "values": {"mean_surface_energy_J_per_m2": 1.0, "ionisation_energy_eV": [5.46, 5.43], "electron_affinity_eV": [3.04, 3.01], "ionisation_energy_hse06_eV": [5.82, 5.79], "electron_affinity_hse06_eV": [2.49, 2.46], "mean_tensile_surface_stress_averaged_over_directions_N_per_m": -0.5, "outer_atoms_move_out_from_slab_middle_A": [{"O": {"least": -0.28, "greatest": -0.13}}, {"O": {"least": -0.36, "greatest": -0.11}}]}, "structure": {"cell": {"a": 7.869, "c": 8.669}, "sites": [["Pb", "8c", 0.241, 0.241, 0], ["Zr", "2a", 0, 0, 0.2853], ["Ti", "2a", 0, 0, 0.7703], ["Ti", "4b", 0, 0.5, 0.2744], ["O", "2a", 0, 0, 0.0594], ["O", "2a", 0, 0, 0.5675], ["O", "4b", 0, 0.5, 0.0734], ["O", "8d", 0.2482, 0, 0.8185], ["O", "8d", 0.2601, 0, 0.3261]], "relaxed_in": "r²SCAN", "starting_structure": "an ordered model of a disordered alloy, made by putting other elements into a structure from the Materials Project or the Crystallography Open Database and relaxing it with the learned potential PET-OMat", "slab": {"atoms": 60, "thickness_A": 16.7, "surface_cell": {"a": 7.05, "b": 7.05, "gamma": 104.2}}}, "ground_state": {"method": "r²SCAN", "program": "dft", "energy_above_hull_meV_per_atom": 17, "magnetic_order": "none"}, "notes_on_the_results": {"notes": ["Relaxing forms new Ti–O bonds of 1.92 Å in place of severed ones.", "It moves O atoms by up to 1.8 Å, so the values are of a face that has rearranged, and may no longer end as it was cut.", "The surface energy isn't converged with thickness: a thinner slab gives 1.09 J/m².", "The cut breaks 10.4 Pb–O (2.46 to 2.73 Å), 6.2 Ti–O (1.94 to 2.02 Å) and 2.1 Zr–O (2.08 Å) bonds per nm², besides 6.2 Pb–O (2.86 to 2.94 Å) contacts, for the two new faces together.", "The values leave out spin–orbit coupling, which takes the crystal's gap from 2.42 to 2.40 eV, and can move both band edges."]}, "run_times": {"this_property": ["The learned potential PET-OMat, first guess at the structure, which DFT may not use (20 atoms): 8 s on 4 vCPUs (AMD EPYC).", "The learned potential PET-OMat, screening and relaxations of candidate slabs, 5 runs (at most 128 atoms): from 2.2 min (1 face) to 9.2 min (12 faces) on 16 vCPUs (AMD EPYC), summing to 21 min.", "r²SCAN single point, 18 runs (cell with vacuum): from 18 s (60 atoms, 4 k-points) to 3.1 min (160 atoms, 6 k-points) on 16 vCPUs, summing to 21 min.", "r²SCAN single point, 8 runs: from 17 s (20 atoms, 45 k-points) to 58 s (60 atoms, 9 k-points, cell with vacuum) on 4 vCPUs, summing to 4.4 min.", "r²SCAN relaxation in a fixed cell, 10 runs (cell with vacuum): from 47 s (40 atoms, 9 k-points, 10 steps) to 6.0 min (160 atoms, 4 k-points, 17 steps) on 16 vCPUs (AMD EPYC), summing to 22 min.", "r²SCAN single point with band energies, 5 runs (cell with vacuum): from 55 s (60 atoms, 9 k-points, bands at 20 k-points) to 7.4 min (160 atoms, 6 k-points, bands at 17 k-points) on 16 vCPUs (AMD EPYC), summing to 19 min.", "r²SCAN single point with band energies, 2 runs (20 atoms, bands at 1 k-point): 13 s (3×3×3 k-mesh) and 16 s (32 k-points) on 4 vCPUs (AMD EPYC).", "HSE06 single point (20 atoms, 32 k-points): 22 s on 16 vCPUs (AMD EPYC).", "HSE06 single point, 4 runs (cell with vacuum): from 10 min (40 atoms, 4 k-points) to 84 min (100 atoms, 2 k-points) on 16 vCPUs (AMD EPYC), summing to 2.2 h.", "Together these used 58 vCPU-hours.", "These runs were for 8 cuts of its faces together."]}}